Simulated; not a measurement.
{"formula": "CsCl", "space_group": "Pm-3m", "property": "sound speeds, the Debye temperature, and rough estimates of the thermal conductivity", "method": {"name": "Christoffel's equation for sound, starting from the crystal as relaxed in SCAN", "program": "VASP 6.6.1", "run_in": "SCAN", "by_quantity": ["Debye temperature, longitudinal speed of sound, transverse speed of sound: SCAN, from the elastic constants"], "in_general": "The elastic constants, from strained cells in the ground state's own method, give the speeds and the Debye temperature. Cahill's model gives the conductivity of a glass, and Slack's formula a rough one for the crystal, with no scattering calculated and the anharmonicity guessed from Poisson's ratio. In our test on 51 measured crystals, with r²SCAN's elastic constants, Slack's was typically off by a factor of 2.6, either way. The ground state's own program gives the stresses. Our own scripts fit the elastic constants to them, and apply the published formulas."}, "structure": {"cell": {"a": 4.118}, "sites": [["Cs", "1a", 0, 0, 0], ["Cl", "1b", 0.5, 0.5, 0.5]], "relaxed_in": "SCAN", "starting_structure": "a measured one from the Crystallography Open Database"}, "values": {"longitudinal_sound_speed_of_a_polycrystal_in_km/s": 3.12, "shear_sound_speed_of_a_polycrystal_in_km/s": 1.78, "Debye_mean_of_the_sound_speeds_in_km/s": 1.97, "highest_sound_speed_in_any_direction_in_km/s": 3.32, "lowest_sound_speed_in_any_direction_in_km/s": 1.63, "acoustic_impedance_of_a_polycrystal_in_MRayl": 12.5, "Debye_temperature_from_the_elastic_constants_in_K": 180, "least_lattice_thermal_conductivity_at_300_K_by_Cahill's_model_in_W/(m_K)": 0.34, "lattice_thermal_conductivity_at_300_K_by_Slack's_formula_in_W/(m_K)": 4.5}, "notes_on_the_results": {"notes": ["Sound, from the elastic constants by VASP's SCAN: in a polycrystal 3.12 km/s lengthwise and 1.78 in shear, from a bulk modulus of 22.0 GPa, a shear modulus of 12.7 GPa and a density of 4.00 g/cm³. Its acoustic impedance is 12.5 MRayl.", "The three waves' speeds in km/s are 3.32, 1.63 and 1.63 along a. Over all directions they range from 1.63 to 3.32.", "Debye temperature: 180 K, from a mean speed of 1.97 km/s, which is over the single crystal's directions and weights the slowest waves most.", "Cahill's model gives 0.34 W/(m K) at 300 K for the conductivity that its lattice would have as a glass, which is roughly the least that it could have.", "Slack's formula gives 4.5 W/(m K) at 300 K, for 2 atoms in the primitive cell and a Grüneisen parameter of 1.54, which is only guessed from Poisson's ratio, 0.26. No scattering of phonons was calculated."]}, "run_times": {"this_calculation": ["The learned potential PET-OMat, finite-difference Hessian to precondition DFT's relaxation, 2 runs (2 atoms): 1 s each on 4 vCPUs (AMD EPYC).", "VASP, SCAN relaxation in a fixed cell for the elastic constants, 2 runs (2 atoms, 256 k-points, 1 step): 35 to 40 s each on 4 vCPUs (AMD EPYC).", "Together these used 5.1 vCPU-minutes."]}}